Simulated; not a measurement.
{"material": "amorphous SiO₂/largely crystalline HfO₂ with an oxide layer of 75% Sc and 25% In", "family": "dipole layers between amorphous silica and largely crystalline hafnia", "design": {"dopant": "Sc", "codopant": "In", "share": 25}, "added_cations_1e14_per_cm2": {"In": 1.81, "Sc": 5.44}, "method": "Learned potentials made this structure. NEP89 quenched the two films, and PET-MAD relaxed them, and then, with every mass set to 25 u, melted the middle of the stack at 5000 K, held it at 3200 K for 4.5 ps, cooled it to 1400 K in 9 ps and then to 100 K, and relaxed it. r²SCAN at 500 eV (PAW, Γ point, dipole correction) then relaxed it for up to 12 steps, towards 0.12 eV/Å. Atoms tagged 0 stayed where the potentials put them, and those tagged 2 moved as one body. The undoped stacks' and crystalline oxides' values were calculated beforehand in the DFT code, with the same PAW files. A threshold shift is the vacuum step of a blank, which is the same stack with a layer of HfO₂, less this stack's.", "check_against_measurements": "This method missed its check: for six elements, differences between mean shifts were 0.32 V off, where 0.25 was allowed and predicting no change gives 0.44. That supports a large change's direction, and not its size. The other quantities are unchecked. No measured shift was compared for In. Measured with Sc alone, in other stacks: −0.05 V for a whole film of its oxide, with fixed charge taken out (Adachi et al., ECS Transactions 11(4), 157, 2007).", "limits": "There is no silicon channel, gate metal or fixed charge, and the layer was put at the interface by hand. The potentials have no explicit long-range electrostatics. PET-MAD's energies favour large dipoles more than r²SCAN's do, so it probably exaggerates differences between layers. The slab's free faces can set its gap. The melt's height is fixed by an assumed volume for each oxide, which the added thickness mostly repeats.", "note": "This is one small glass. Its step scatters from glass to glass by 0.6 to 1.2 V, depending on the layer, so only the mean of many is a prediction. A state's shares are as the DFT code divides it among the atoms, and another division would give other shares.", "zero_of_the_shifts": "The blank only adds HfO₂ to HfO₂, which should shift nothing, yet its vacuum step lies 0.26 ± 0.05 V from that of the stack with no layer, for an unknown cause. So the zero of these shifts is unsure by about that much, and those from the blank were mostly more negative than the measured ones. This layer's mean shift is negative from the blank and positive from the stack with no layer, so the calculation doesn't show which way it moves a threshold.", "threshold_shift_of_all_cells_V": {"mean": -0.006, "standard_error": 0.071, "cells": 124, "mean_from_the_stack_with_no_layer": 0.261}, "r2SCAN": {"vacuum_step_hafnia_less_silica_eV": -1.468, "slab_gap_eV": 3.649, "highest_filled_state_shares": {"O": 0.94, "Si": 0.02, "Hf": 0.0, "In": 0.01, "Sc": 0.03}, "lowest_empty_state_shares": {"O": 0.53, "Si": 0.04, "Hf": 0.04, "In": 0.32, "Sc": 0.07}, "threshold_shift_V": 0.007, "largest_force_left_eV_per_angstrom": 0.284, "dopants": {"In": {"effective_coordination_number": 4.67, "oxygen_bond_angstrom": 2.146, "share_of_its_oxygens_on_Si": 0.33, "share_of_its_oxygens_on_Hf": 0.56}, "Sc": {"effective_coordination_number": 4.39, "oxygen_bond_angstrom": 2.048, "share_of_its_oxygens_on_Si": 0.32, "share_of_its_oxygens_on_Hf": 0.73}}, "Si_O_Si_bridges": 40, "oxygens_on_one_Si": 16, "O_O_bonds": 0}, "structure_from_the_learned_potentials": {"cell_angstrom": [10.5, 10.5, 29.0], "elements": "O Si O O O O O O O O O O O Si Si Si O O Si Si O O O O Si Si O Si Si O Si O Si O O O O Si O Si Si O O O Si O O O O O Si O O O O O O O Si O Si O Si O O Si Si Si Si O O O Hf O O Hf Hf O O O O O O O O O O O O Hf O O O Hf O Hf O O O O O O Hf O Hf O O Hf Hf Hf O O Hf O O O Hf Hf O O O O Hf O Hf Hf O Hf O Hf O Hf O O Hf Hf O O O Hf O O O Hf O O O In O O In Sc O Sc Sc O Sc Sc O O O O Sc O", "tags": "01100111000100001100110111110001100100111000001010010110000111100011001111121122222111212221111211212221112211212222112211212122112221122211121211111111111111111111", "positions_angstrom": [[9.02, 7.674, 6.155], [8.949, 7.86, 12.07], [3.35, 6.0, 10.666], [6.569, 7.898, 8.765], [5.704, 0.952, 7.807], [0.086, 8.431, 12.14], [8.37, 8.03, 10.592], [1.903, 1.94, 9.76], [7.184, 9.766, 6.217], [5.627, 4.313, 5.589], [6.888, 3.154, 7.474], [3.212, 0.876, 19.536], [9.786, 10.264, 6.115], [10.114, 6.482, 6.493], [3.222, 9.884, 6.435], [6.782, 3.162, 5.846], [9.513, 6.336, 12.465], [7.592, 8.389, 17.11], [4.653, 4.762, 6.855], [9.652, 3.538, 6.13], [5.845, 6.172, 10.561], [0.863, 6.529, 10.611], [3.261, 10.345, 7.987], [5.989, 2.378, 9.854], [4.568, 6.75, 11.39], [2.085, 6.009, 9.696], [2.35, 9.907, 10.335], [0.601, 6.824, 12.159], [9.175, 4.836, 8.752], [6.327, 1.685, 5.355], [5.993, 0.391, 6.283], [4.547, 6.492, 12.978], [3.689, 9.74, 11.265], [0.166, 2.249, 5.988], [3.303, 5.57, 6.43], [1.67, 6.416, 13.24], [5.41, 5.811, 7.821], [2.508, 6.942, 6.847], [4.443, 8.336, 11.026], [6.818, 5.682, 17.204], [7.662, 8.916, 9.423], [2.224, 7.022, 8.44], [3.272, 8.268, 6.355], [9.987, 6.098, 8.085], [8.67, 9.215, 6.646], [1.891, 0.118, 5.814], [8.289, 8.752, 13.18], [4.352, 3.371, 7.691], [7.073, 10.298, 10.017], [10.084, 5.055, 5.683], [0.534, 0.724, 6.517], [9.983, 4.017, 9.973], [1.067, 7.062, 6.136], [0.011, 1.24, 16.195], [5.66, 6.804, 16.902], [8.748, 9.251, 8.267], [8.274, 3.358, 5.274], [9.363, 3.619, 7.713], [5.638, 2.512, 8.28], [1.225, 3.555, 11.759], [6.176, 0.975, 10.709], [3.427, 9.875, 12.856], [1.086, 3.361, 10.149], [4.597, 10.316, 5.715], [0.81, 0.624, 8.147], [6.348, 6.304, 9.021], [1.562, 0.95, 16.587], [6.0, 8.432, 16.825], [2.168, 0.381, 9.037], [7.698, 5.417, 9.016], [6.804, 1.311, 12.154], [1.885, 4.474, 9.244], [1.888, 9.74, 19.556], [2.072, 4.612, 18.498], [9.251, 9.884, 18.213], [1.976, 0.844, 23.294], [1.926, 6.143, 19.725], [0.036, 8.912, 20.117], [3.725, 7.242, 23.725], [3.724, 10.049, 23.666], [7.223, 10.051, 23.674], [7.226, 1.993, 23.724], [3.725, 4.8, 23.671], [5.916, 4.365, 17.718], [7.499, 8.671, 20.075], [5.223, 9.291, 17.947], [8.965, 4.847, 21.718], [2.684, 0.805, 15.44], [8.974, 7.568, 21.91], [8.974, 0.846, 23.296], [5.474, 10.095, 21.712], [9.972, 1.167, 12.776], [1.898, 7.78, 18.532], [6.853, 2.44, 18.448], [2.016, 2.303, 17.406], [1.975, 6.094, 23.298], [5.081, 1.666, 17.907], [8.366, 0.156, 14.91], [8.964, 10.095, 21.712], [3.605, 4.238, 15.588], [7.223, 4.802, 23.679], [5.474, 4.846, 21.717], [5.476, 0.845, 23.297], [0.325, 9.178, 15.205], [5.056, 10.453, 19.507], [5.278, 1.34, 14.712], [3.725, 1.99, 23.724], [0.226, 3.431, 22.198], [9.213, 2.79, 16.27], [1.488, 8.147, 16.534], [1.973, 4.842, 21.715], [9.975, 7.588, 17.032], [3.727, 8.68, 22.195], [1.976, 2.316, 21.906], [5.475, 7.567, 21.912], [1.972, 10.091, 21.711], [4.041, 10.017, 14.689], [8.892, 7.879, 18.968], [0.223, 10.05, 23.663], [0.226, 7.242, 23.724], [3.796, 3.436, 20.114], [0.282, 3.535, 20.132], [0.226, 8.679, 22.194], [7.17, 2.404, 16.371], [7.225, 3.436, 22.201], [9.185, 4.557, 19.454], [7.226, 7.244, 23.726], [3.726, 3.431, 22.198], [1.5, 6.174, 15.966], [7.227, 1.47, 14.063], [0.227, 1.991, 23.723], [8.974, 6.096, 23.301], [5.477, 2.318, 21.912], [3.845, 6.275, 19.905], [9.157, 0.493, 19.77], [5.476, 6.095, 23.302], [8.975, 2.319, 21.91], [0.224, 4.8, 23.669], [6.988, 0.855, 19.675], [2.042, 2.593, 19.448], [3.707, 9.015, 20.151], [1.975, 7.565, 21.908], [10.192, 6.274, 19.622], [7.225, 8.685, 22.198], [7.761, 6.043, 18.541], [8.88, 2.209, 18.433], [7.235, 3.77, 19.995], [9.818, 5.822, 15.94], [5.661, 9.084, 15.388], [1.695, 10.086, 17.478], [10.332, 3.109, 13.129], [5.108, 4.906, 19.712], [3.11, 8.236, 15.31], [1.872, 4.249, 16.514], [9.949, 9.958, 13.512], [0.63, 0.996, 19.698], [3.237, 6.289, 14.419], [4.883, 2.686, 16.18], [0.208, 3.924, 15.13], [9.861, 4.33, 17.487], [8.496, 2.995, 14.274], [4.657, 0.447, 10.825], [9.1, 9.467, 16.303], [7.795, 5.332, 15.964]]}, "structure_after_r2SCAN": {"cell_angstrom": [10.5, 10.5, 29.0], "elements": "O Si O O O O O O O O O O O Si Si Si O O Si Si O O O O Si Si O Si Si O Si O Si O O O O Si O Si Si O O O Si O O O O O Si O O O O O O O Si O Si O Si O O Si Si Si Si O O O Hf O O Hf Hf O O O O O O O O O O O O Hf O O O Hf O Hf O O O O O O Hf O Hf O O Hf Hf Hf O O Hf O O O Hf Hf O O O O Hf O Hf Hf O Hf O Hf O Hf O O Hf Hf O O O Hf O O O Hf O O O In O O In Sc O Sc Sc O Sc Sc O O O O Sc O", "tags": "01100111000100001100110111110001100100111000001010010110000111100011001111121122222111212221111211212221112211212222112211212122112221122211121211111111111111111111", "positions_angstrom": [[9.02, 7.674, 6.155], [8.9, 8.069, 12.178], [3.288, 5.94, 10.673], [6.569, 7.898, 8.765], [5.704, 0.952, 7.807], [-0.094, 8.791, 11.898], [8.177, 8.109, 10.753], [1.974, 1.952, 9.739], [7.184, 9.766, 6.217], [5.627, 4.313, 5.589], [6.888, 3.154, 7.474], [2.904, 1.459, 19.025], [9.786, 10.264, 6.115], [10.114, 6.482, 6.493], [3.222, 9.884, 6.435], [6.782, 3.162, 5.846], [9.688, 6.647, 12.652], [7.218, 8.734, 16.655], [4.653, 4.762, 6.855], [9.652, 3.538, 6.13], [5.797, 6.142, 10.531], [0.8, 6.657, 10.559], [3.261, 10.345, 7.987], [5.955, 2.411, 9.846], [4.518, 6.723, 11.358], [2.033, 6.028, 9.695], [2.215, 9.817, 10.256], [0.684, 7.298, 12.017], [9.175, 4.836, 8.752], [6.327, 1.685, 5.355], [5.993, 0.391, 6.283], [4.612, 6.559, 12.941], [3.626, 9.701, 11.077], [0.166, 2.249, 5.988], [3.303, 5.57, 6.43], [1.929, 7.233, 12.931], [5.41, 5.811, 7.821], [2.508, 6.942, 6.847], [4.357, 8.29, 10.928], [6.481, 6.171, 16.585], [7.644, 8.927, 9.423], [2.224, 7.022, 8.44], [3.272, 8.268, 6.355], [9.987, 6.098, 8.085], [8.67, 9.215, 6.646], [1.891, 0.118, 5.814], [8.32, 8.8, 13.449], [4.352, 3.371, 7.691], [7.093, 10.345, 9.945], [10.084, 5.055, 5.683], [0.534, 0.724, 6.517], [9.96, 4.037, 10.028], [1.067, 7.062, 6.136], [-0.178, 1.973, 15.63], [5.264, 7.265, 16.222], [8.748, 9.251, 8.267], [8.274, 3.358, 5.274], [9.363, 3.619, 7.713], [5.638, 2.512, 8.28], [1.371, 3.73, 11.682], [6.059, 0.935, 10.568], [3.367, 10.082, 12.606], [1.182, 3.371, 10.128], [4.597, 10.316, 5.715], [0.81, 0.624, 8.147], [6.348, 6.304, 9.021], [1.312, 1.534, 16.038], [5.655, 8.9, 16.302], [2.168, 0.381, 9.037], [7.698, 5.417, 9.016], [6.503, 1.224, 12.07], [1.802, 4.522, 9.144], [1.562, 10.337, 18.995], [1.703, 5.17, 17.961], [8.907, 10.359, 17.464], [1.64, 1.462, 22.715], [1.592, 6.694, 19.184], [-0.354, 9.561, 19.516], [3.389, 7.86, 23.147], [3.389, 10.667, 23.088], [6.888, 10.669, 23.095], [6.891, 2.611, 23.146], [3.39, 5.418, 23.093], [5.575, 4.852, 17.112], [7.215, 9.246, 19.48], [4.875, 9.787, 17.386], [8.63, 5.464, 21.139], [2.361, 1.335, 14.852], [8.639, 8.186, 21.331], [8.639, 1.464, 22.718], [5.138, 10.712, 21.134], [9.946, 1.629, 12.109], [1.498, 8.37, 18.057], [6.576, 2.959, 17.911], [1.882, 2.863, 16.853], [1.64, 6.712, 22.72], [4.786, 2.167, 17.446], [8.258, 0.751, 14.38], [8.629, 10.713, 21.133], [3.278, 4.847, 15.219], [6.888, 5.42, 23.101], [5.139, 5.464, 21.138], [5.141, 1.463, 22.719], [0.115, 9.821, 14.778], [4.742, 11.016, 18.932], [4.898, 1.899, 14.385], [3.39, 2.608, 23.145], [-0.109, 4.049, 21.619], [8.937, 3.376, 15.718], [1.178, 8.705, 16.062], [1.637, 5.46, 21.137], [9.637, 8.014, 16.369], [3.392, 9.298, 21.616], [1.641, 2.934, 21.328], [5.14, 8.185, 21.334], [1.637, 10.709, 21.132], [3.825, 10.55, 14.384], [8.551, 8.396, 18.343], [-0.112, 10.668, 23.085], [-0.109, 7.86, 23.145], [3.473, 4.051, 19.544], [-0.037, 4.129, 19.566], [-0.11, 9.297, 21.615], [6.882, 2.903, 15.841], [6.89, 4.054, 21.622], [8.875, 5.106, 18.844], [6.891, 7.862, 23.148], [3.391, 4.049, 21.619], [1.278, 6.751, 15.452], [6.875, 1.972, 13.828], [-0.108, 2.609, 23.144], [8.638, 6.714, 22.722], [5.142, 2.936, 21.333], [3.512, 6.847, 19.283], [8.852, 0.923, 19.09], [5.141, 6.713, 22.723], [8.64, 2.937, 21.331], [-0.111, 5.418, 23.09], [6.716, 1.358, 19.088], [1.731, 3.158, 18.89], [3.383, 9.591, 19.579], [1.64, 8.183, 21.33], [9.841, 6.842, 19.04], [6.889, 9.303, 21.619], [7.366, 6.522, 17.959], [8.594, 2.783, 17.854], [6.908, 4.315, 19.425], [9.483, 6.38, 15.101], [5.579, 9.671, 14.883], [1.433, 10.692, 16.958], [10.006, 3.607, 12.548], [4.81, 5.5, 19.126], [3.001, 8.813, 15.164], [1.442, 4.826, 15.996], [9.84, 10.584, 13.082], [0.299, 1.579, 19.07], [3.279, 6.806, 14.366], [4.429, 3.263, 15.777], [-0.124, 4.508, 14.526], [9.588, 4.93, 16.877], [8.195, 3.464, 13.675], [4.562, 0.348, 10.432], [8.626, 9.679, 15.532], [7.464, 5.825, 15.361]]}, "run_times": ["melt and quench of 2 cells with the learned potential PET-MAD, 64 runs (164 atoms): 2,433 to 5,319 s each on 4 vCPUs (AMD EPYC, Intel Xeon).", "r²SCAN relaxation, 126 runs (164 atoms): 102 to 1,076 s each on 16 vCPUs (AMD EPYC, Intel Xeon).", "HSE06 single point, 4 runs (164 atoms): 652 to 1,494 s each on 16 vCPUs (AMD EPYC, Intel Xeon)."]}